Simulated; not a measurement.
{"formula": "FePO4", "space_group": "Pnma", "property": "altermagnetism and spin splitting", "method": {"name": "r²SCAN+U (U = 2.5 eV on Fe)", "program": "dft", "known_error": "Its classing of a given order agreed with a second analysis for all 137 antiferromagnets in our tests, so it is as sure as the calculated order and structure."}, "notes": ["In the calculated order, spins are opposed in all of the Fe–Fe pairs at 3.80 Å and in none at 4.81 Å. The real crystal's pattern can be another.", "The remaining notes are on the crystal's structure and ground state.", "In our tests on oxides, the gap in r²SCAN with a U missed measured ones by 0.5 eV on average, and was about as often too wide as too narrow.", "r²SCAN+U can choose the wrong magnetic order, or give one to a crystal that really has none."], "values": {"is_altermagnet": false, "largest_spin_moment_within_a_sphere_μB": 3.97, "best_other_order_less_best_altermagnet_meV_per_magnetic_atom": -2.6}, "measured": ["Measured: ordered moment 4.15 μB (for Fe, at 2 K, by neutron diffraction, on a powder)."], "structure": {"cell": {"a": 9.852, "b": 5.815, "c": 4.807}, "sites": [["Fe", "4c", 0.2258, 0.25, 0.0437], ["P", "4c", 0.4055, 0.25, 0.5964], ["O", "4c", 0.0561, 0.25, 0.8407], ["O", "4c", 0.3811, 0.25, 0.2858], ["O", "8d", 0.1692, 0.5452, 0.2435]], "relaxed_in": "r²SCAN+U (U = 2.5 eV on Fe)", "starting_structure": "a measured one from the Crystallography Open Database"}, "ground_state": {"method": "r²SCAN+U", "program": "dft", "energy_above_hull_meV_per_atom": 0, "magnetic_order": "antiferromagnetic"}, "notes_on_the_results": {"notes": ["It isn't an altermagnet, since an inversion takes one spin's atoms to the other's, which makes the two spins' bands the same at every k-point. Of the orders that were searched, the best altermagnet lies 2.6 meV per Fe higher. That compares the best order of each sort on the structure and k-points of the search's rougher runs, and so leaves out what each gains by relaxing."]}}